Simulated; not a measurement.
{"formula": "YBO3", "space_group": "Cmcm", "property": "infrared spectrum", "method": {"name": "r²SCAN, from the harmonic vibrations at Γ and the Born charges", "program": "dft", "known_error": "In our tests of r²SCAN on 200 measured infrared and Raman lines of 41 crystals, half of the frequencies were within 1.6% and nine in ten within 7%, soft ones worst, but no intensity was compared with a measurement."}, "notes": ["By symmetry, the optical modes are 12Ag + 12B1g + 8B2g + 10B3g, seen in Raman spectra alone; 12B1u + 14B2u + 11B3u, seen in infrared spectra alone; and 8Au, seen in neither.", "The lines are at their harmonic, transverse frequencies. Stability away from Γ wasn't calculated. Intensities are areas, averaged over directions and for a mole of the formula as it's written. A relative one has the largest as 100, and is null where symmetry forbids the line. Brackets give the direction of the field that is absorbed. Only the main shares of the kinetic energy are given. A line with no motion named may still stretch bonds.", "The remaining notes are on the crystal's structure and ground state.", "The gap in r²SCAN is typically 20 to 30% too narrow, by our tests."], "caution": "Some of these results are doubtful; see the notes after them.", "values": {"infrared_active_lines": 37, "strongest_line_cm-1": 997, "its_intensity_km_per_mol": 899, "total_intensity_km_per_mol": 4711, "highest_polar_longitudinal_frequency_cm-1": 1201, "lines": [{"frequency_cm-1": 118, "symmetry": "Au", "relative_intensity": null, "raman_active": false, "kinetic_energy": "Y 96%"}, {"frequency_cm-1": 119, "symmetry": "B1u (∥ c)", "relative_intensity": 0, "raman_active": false, "kinetic_energy": "Y 93%"}, {"frequency_cm-1": 138, "symmetry": "B1u (∥ c)", "relative_intensity": 0, "raman_active": false, "kinetic_energy": "Y 76%, O 24%"}, {"frequency_cm-1": 138, "symmetry": "B2g", "relative_intensity": null, "raman_active": true, "kinetic_energy": "Y 80%, O 20%"}, {"frequency_cm-1": 174, "symmetry": "B3u (∥ a)", "relative_intensity": 9, "raman_active": false, "kinetic_energy": "Y 76%, O 19%", "motion": "stretches Y–O"}, {"frequency_cm-1": 176, "symmetry": "B2u (∥ b)", "relative_intensity": 0, "raman_active": false, "kinetic_energy": "Y 92%"}, {"frequency_cm-1": 176, "symmetry": "B1g", "relative_intensity": null, "raman_active": true, "kinetic_energy": "Y 93%"}, {"frequency_cm-1": 183, "symmetry": "Au", "relative_intensity": null, "raman_active": false, "kinetic_energy": "Y 95%"}, {"frequency_cm-1": 184, "symmetry": "B2g", "relative_intensity": null, "raman_active": true, "kinetic_energy": "Y 97%"}, {"frequency_cm-1": 191, "symmetry": "B1g", "relative_intensity": null, "raman_active": true, "kinetic_energy": "Y 76%, O 19%"}, {"frequency_cm-1": 195, "symmetry": "B2u (∥ b)", "relative_intensity": 11, "raman_active": false, "kinetic_energy": "Y 79%, O 16%"}, {"frequency_cm-1": 197, "symmetry": "B1u (∥ c)", "relative_intensity": 0, "raman_active": false, "kinetic_energy": "Y 92%"}, {"frequency_cm-1": 202, "symmetry": "B3g", "relative_intensity": null, "raman_active": true, "kinetic_energy": "Y 96%"}, {"frequency_cm-1": 204, "symmetry": "Ag", "relative_intensity": null, "raman_active": true, "kinetic_energy": "Y 78%, O 15%"}, {"frequency_cm-1": 216, "symmetry": "B1u (∥ c)", "relative_intensity": 3, "raman_active": false, "kinetic_energy": "O 87%", "motion": "stretches Y–O"}, {"frequency_cm-1": 221, "symmetry": "B3u (∥ a)", "relative_intensity": 8, "raman_active": false, "kinetic_energy": "O 80%", "motion": "turns B₃O₉ groups"}, {"frequency_cm-1": 223, "symmetry": "B1g", "relative_intensity": null, "raman_active": true, "kinetic_energy": "O 81%", "motion": "turns B₃O₉ groups"}, {"frequency_cm-1": 241, "symmetry": "B2u (∥ b)", "relative_intensity": 34, "raman_active": false, "kinetic_energy": "Y 61%, O 35%", "motion": "stretches Y–O"}, {"frequency_cm-1": 245, "symmetry": "B3u (∥ a)", "relative_intensity": 29, "raman_active": false, "kinetic_energy": "Y 52%, O 42%"}, {"frequency_cm-1": 246, "symmetry": "B2g", "relative_intensity": null, "raman_active": true, "kinetic_energy": "O 90%", "motion": "bends B₃O₉ groups"}, {"frequency_cm-1": 250, "symmetry": "B1u (∥ c)", "relative_intensity": 0, "raman_active": false, "kinetic_energy": "O 73%, Y 26%", "motion": "bends B₃O₉ groups"}, {"frequency_cm-1": 256, "symmetry": "Au", "relative_intensity": null, "raman_active": false, "kinetic_energy": "O 93%", "motion": "turns B₃O₉ groups"}, {"frequency_cm-1": 260, "symmetry": "B1g", "relative_intensity": null, "raman_active": true, "kinetic_energy": "O 69%, Y 18%", "motion": "shifts B₃O₉ groups"}, {"frequency_cm-1": 264, "symmetry": "Ag", "relative_intensity": null, "raman_active": true, "kinetic_energy": "O 66%, Y 20%", "motion": "shifts B₃O₉ groups"}, {"frequency_cm-1": 265, "symmetry": "B2u (∥ b)", "relative_intensity": 0, "raman_active": false, "kinetic_energy": "Y 94%"}, {"frequency_cm-1": 267, "symmetry": "B3g", "relative_intensity": null, "raman_active": true, "kinetic_energy": "O 94%", "motion": "turns B₃O₉ groups"}, {"frequency_cm-1": 284, "symmetry": "B1u (∥ c)", "relative_intensity": 8, "raman_active": false, "kinetic_energy": "O 88%", "motion": "stretches Y–O"}, {"frequency_cm-1": 287, "symmetry": "B2g", "relative_intensity": null, "raman_active": true, "kinetic_energy": "O 84%", "motion": "turns B₃O₉ groups"}, {"frequency_cm-1": 300, "symmetry": "B3g", "relative_intensity": null, "raman_active": true, "kinetic_energy": "O 95%", "motion": "bends B₃O₉ groups"}, {"frequency_cm-1": 304, "symmetry": "Au", "relative_intensity": null, "raman_active": false, "kinetic_energy": "O 97%", "motion": "bends B₃O₉ groups"}, {"frequency_cm-1": 324, "symmetry": "B3g", "relative_intensity": null, "raman_active": true, "kinetic_energy": "O 98%", "motion": "bends B₃O₉ groups"}, {"frequency_cm-1": 341, "symmetry": "B1u (∥ c)", "relative_intensity": 46, "raman_active": false, "kinetic_energy": "O 66%, Y 28%", "motion": "stretches Y–O"}, {"frequency_cm-1": 346, "symmetry": "B2u (∥ b)", "relative_intensity": 1, "raman_active": false, "kinetic_energy": "O 88%", "motion": "bends B₃O₉ groups"}, {"frequency_cm-1": 353, "symmetry": "B1g", "relative_intensity": null, "raman_active": true, "kinetic_energy": "O 88%", "motion": "bends B₃O₉ groups"}, {"frequency_cm-1": 377, "symmetry": "B3g", "relative_intensity": null, "raman_active": true, "kinetic_energy": "O 80%, B 20%", "motion": "shifts B₃O₉ groups"}, {"frequency_cm-1": 392, "symmetry": "B2u (∥ b)", "relative_intensity": 3, "raman_active": false, "kinetic_energy": "O 95%", "motion": "bends B₃O₉ groups"}, {"frequency_cm-1": 398, "symmetry": "Au", "relative_intensity": null, "raman_active": false, "kinetic_energy": "O 99%", "motion": "bends B₃O₉ groups"}, {"frequency_cm-1": 400, "symmetry": "B2g", "relative_intensity": null, "raman_active": true, "kinetic_energy": "O 99%", "motion": "bends B₃O₉ groups"}, {"frequency_cm-1": 401, "symmetry": "B3u (∥ a)", "relative_intensity": 3, "raman_active": false, "kinetic_energy": "O 96%", "motion": "bends B₃O₉ groups"}, {"frequency_cm-1": 412, "symmetry": "B1g", "relative_intensity": null, "raman_active": true, "kinetic_energy": "O 95%", "motion": "bends B₃O₉ groups"}, {"frequency_cm-1": 412, "symmetry": "Ag", "relative_intensity": null, "raman_active": true, "kinetic_energy": "O 98%", "motion": "bends B₃O₉ groups"}, {"frequency_cm-1": 420, "symmetry": "B2u (∥ b)", "relative_intensity": 0, "raman_active": false, "kinetic_energy": "O 91%", "motion": "bends B₃O₉ groups"}, {"frequency_cm-1": 427, "symmetry": "Ag", "relative_intensity": null, "raman_active": true, "kinetic_energy": "O 94%", "motion": "bends B₃O₉ groups"}, {"frequency_cm-1": 439, "symmetry": "Ag", "relative_intensity": null, "raman_active": true, "kinetic_energy": "O 88%", "motion": "bends B₃O₉ groups"}, {"frequency_cm-1": 444, "symmetry": "B3u (∥ a)", "relative_intensity": 1, "raman_active": false, "kinetic_energy": "O 85%", "motion": "bends B₃O₉ groups"}, {"frequency_cm-1": 473, "symmetry": "B1u (∥ c)", "relative_intensity": 0, "raman_active": false, "kinetic_energy": "O 93%", "motion": "bends B₃O₉ groups"}, {"frequency_cm-1": 490, "symmetry": "Au", "relative_intensity": null, "raman_active": false, "kinetic_energy": "O 91%", "motion": "bends B₃O₉ groups"}, {"frequency_cm-1": 497, "symmetry": "B2g", "relative_intensity": null, "raman_active": true, "kinetic_energy": "O 96%", "motion": "bends B₃O₉ groups"}, {"frequency_cm-1": 518, "symmetry": "B3g", "relative_intensity": null, "raman_active": true, "kinetic_energy": "O 94%", "motion": "bends B₃O₉ groups"}, {"frequency_cm-1": 562, "symmetry": "Ag", "relative_intensity": null, "raman_active": true, "kinetic_energy": "O 87%", "motion": "bends B₃O₉ groups"}, {"frequency_cm-1": 562, "symmetry": "B2u (∥ b)", "relative_intensity": 0, "raman_active": false, "kinetic_energy": "O 88%", "motion": "bends B₃O₉ groups"}, {"frequency_cm-1": 573, "symmetry": "B3u (∥ a)", "relative_intensity": 0, "raman_active": false, "kinetic_energy": "O 86%", "motion": "bends B₃O₉ groups"}, {"frequency_cm-1": 573, "symmetry": "B1g", "relative_intensity": null, "raman_active": true, "kinetic_energy": "O 88%", "motion": "bends B₃O₉ groups"}, {"frequency_cm-1": 611, "symmetry": "B2u (∥ b)", "relative_intensity": 0, "raman_active": false, "kinetic_energy": "O 87%", "motion": "stretches B–O symmetrically"}, {"frequency_cm-1": 618, "symmetry": "Ag", "relative_intensity": null, "raman_active": true, "kinetic_energy": "O 87%", "motion": "stretches B–O symmetrically"}, {"frequency_cm-1": 635, "symmetry": "B1u (∥ c)", "relative_intensity": 0, "raman_active": false, "kinetic_energy": "O 90%", "motion": "bends B₃O₉ groups"}, {"frequency_cm-1": 650, "symmetry": "B2g", "relative_intensity": null, "raman_active": true, "kinetic_energy": "O 88%", "motion": "bends B₃O₉ groups"}, {"frequency_cm-1": 683, "symmetry": "B1g", "relative_intensity": null, "raman_active": true, "kinetic_energy": "B 73%, O 27%", "motion": "bends B₃O₉ groups"}, {"frequency_cm-1": 684, "symmetry": "B3u (∥ a)", "relative_intensity": 0, "raman_active": false, "kinetic_energy": "B 73%, O 27%", "motion": "bends B₃O₉ groups"}, {"frequency_cm-1": 691, "symmetry": "Au", "relative_intensity": null, "raman_active": false, "kinetic_energy": "O 90%", "motion": "bends B₃O₉ groups"}, {"frequency_cm-1": 691, "symmetry": "B3g", "relative_intensity": null, "raman_active": true, "kinetic_energy": "O 92%", "motion": "bends B₃O₉ groups"}, {"frequency_cm-1": 706, "symmetry": "B1u (∥ c)", "relative_intensity": 1, "raman_active": false, "kinetic_energy": "O 94%", "motion": "bends B₃O₉ groups"}, {"frequency_cm-1": 718, "symmetry": "B3g", "relative_intensity": null, "raman_active": true, "kinetic_energy": "O 94%", "motion": "bends B₃O₉ groups"}, {"frequency_cm-1": 719, "symmetry": "B2u (∥ b)", "relative_intensity": 0, "raman_active": false, "kinetic_energy": "O 77%, B 21%", "motion": "bends B₃O₉ groups"}, {"frequency_cm-1": 723, "symmetry": "Ag", "relative_intensity": null, "raman_active": true, "kinetic_energy": "O 80%, B 20%", "motion": "bends B₃O₉ groups"}, {"frequency_cm-1": 780, "symmetry": "B3u (∥ a)", "relative_intensity": 0, "raman_active": false, "kinetic_energy": "O 84%, B 16%", "motion": "stretches B–O antisymmetrically"}, {"frequency_cm-1": 780, "symmetry": "B1g", "relative_intensity": null, "raman_active": true, "kinetic_energy": "O 85%, B 15%", "motion": "stretches B–O antisymmetrically"}, {"frequency_cm-1": 831, "symmetry": "B2u (∥ b)", "relative_intensity": 94, "raman_active": false, "kinetic_energy": "B 64%, O 36%", "motion": "stretches B–O"}, {"frequency_cm-1": 836, "symmetry": "Ag", "relative_intensity": null, "raman_active": true, "kinetic_energy": "B 65%, O 35%", "motion": "stretches B–O"}, {"frequency_cm-1": 848, "symmetry": "B1g", "relative_intensity": null, "raman_active": true, "kinetic_energy": "B 64%, O 36%", "motion": "stretches B–O"}, {"frequency_cm-1": 849, "symmetry": "B3u (∥ a)", "relative_intensity": 93, "raman_active": false, "kinetic_energy": "B 64%, O 36%", "motion": "stretches B–O"}, {"frequency_cm-1": 904, "symmetry": "B2u (∥ b)", "relative_intensity": 9, "raman_active": false, "kinetic_energy": "O 69%, B 31%", "motion": "stretches B–O"}, {"frequency_cm-1": 908, "symmetry": "Ag", "relative_intensity": null, "raman_active": true, "kinetic_energy": "O 74%, B 26%", "motion": "stretches B–O"}, {"frequency_cm-1": 910, "symmetry": "B1g", "relative_intensity": null, "raman_active": true, "kinetic_energy": "O 64%, B 36%", "motion": "stretches B–O"}, {"frequency_cm-1": 910, "symmetry": "B3u (∥ a)", "relative_intensity": 12, "raman_active": false, "kinetic_energy": "O 69%, B 31%", "motion": "stretches B–O"}, {"frequency_cm-1": 978, "symmetry": "B2u (∥ b)", "relative_intensity": 4, "raman_active": false, "kinetic_energy": "B 63%, O 36%", "motion": "stretches B–O"}, {"frequency_cm-1": 987, "symmetry": "B1g", "relative_intensity": null, "raman_active": true, "kinetic_energy": "B 55%, O 44%", "motion": "stretches B–O"}, {"frequency_cm-1": 997, "symmetry": "B1u (∥ c)", "relative_intensity": 100, "raman_active": false, "kinetic_energy": "B 80%, O 20%", "motion": "stretches B–O antisymmetrically"}, {"frequency_cm-1": 999, "symmetry": "Ag", "relative_intensity": null, "raman_active": true, "kinetic_energy": "B 63%, O 37%", "motion": "stretches B–O"}, {"frequency_cm-1": 1010, "symmetry": "B3u (∥ a)", "relative_intensity": 0, "raman_active": false, "kinetic_energy": "B 57%, O 43%", "motion": "stretches B–O"}, {"frequency_cm-1": 1022, "symmetry": "B2u (∥ b)", "relative_intensity": 0, "raman_active": false, "kinetic_energy": "B 61%, O 38%", "motion": "stretches B–O symmetrically"}, {"frequency_cm-1": 1029, "symmetry": "B3g", "relative_intensity": null, "raman_active": true, "kinetic_energy": "B 78%, O 22%", "motion": "stretches B–O antisymmetrically"}, {"frequency_cm-1": 1031, "symmetry": "Ag", "relative_intensity": null, "raman_active": true, "kinetic_energy": "B 60%, O 40%", "motion": "stretches B–O symmetrically"}, {"frequency_cm-1": 1040, "symmetry": "B1u (∥ c)", "relative_intensity": 50, "raman_active": false, "kinetic_energy": "B 80%, O 19%", "motion": "stretches B–O antisymmetrically"}, {"frequency_cm-1": 1055, "symmetry": "B2g", "relative_intensity": null, "raman_active": true, "kinetic_energy": "B 78%, O 21%", "motion": "stretches B–O antisymmetrically"}, {"frequency_cm-1": 1058, "symmetry": "Au", "relative_intensity": null, "raman_active": false, "kinetic_energy": "B 77%, O 22%", "motion": "stretches B–O antisymmetrically"}, {"frequency_cm-1": 1207, "symmetry": "B3g", "relative_intensity": null, "raman_active": true, "kinetic_energy": "B 71%, O 29%", "motion": "stretches B–O antisymmetrically"}]}, "structure": {"cell": {"a": 11.34, "b": 6.538, "c": 8.821}, "sites": [["Y", "4a", 0, 0, 0], ["Y", "8e", 0.3296, 0, 0], ["B", "4c", 0, 0.4241, 0.25], ["B", "8g", 0.1204, 0.7862, 0.25], ["O", "4c", 0, 0.8818, 0.25], ["O", "8f", 0, 0.3156, 0.1066], ["O", "8g", 0.1085, 0.5568, 0.25], ["O", "16h", 0.1751, 0.1587, 0.6084]], "relaxed_in": "r²SCAN", "starting_structure": "a calculated one from the Materials Project"}, "ground_state": {"method": "r²SCAN", "program": "dft", "energy_above_hull_meV_per_atom": 0, "magnetic_order": "none"}, "notes_on_the_results": {"notes": ["The second strongest line, at 831 cm⁻¹, is 94% as strong as the strongest, so a small error could make them change places.", "The Born charges, as means over directions and each element's atoms, are 3.79 for Y, 2.48 for B and −2.09 for O."]}, "run_times": {"this_property": ["r²SCAN DFPT Γ-point phonons, permittivity and Born charges with their ground state (30 atoms, 36 k-points, 36-point k-mesh for the density and further k-points of its own for the field's response): 2.8 min on 4 vCPUs (AMD EPYC 9R45)."]}}